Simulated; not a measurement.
{"formula": "AgZnGaTe3", "space_group": "Cm", "property": "point defect", "of": {"defect": "interstitial H"}, "method": {"name": "r²SCAN+rVV10 supercell at one k-point, searched from several starting structures in PBEsol, corrected for its size, and set against HSE06's band edges", "program": "VASP 6.6.1, with our DFT code for the band edges and the permittivity, and pydefect 0.10.1 for the correction", "known_error": "Hydrogen's levels were 0.07 eV from measured ones on average in eight semiconductors; formation energies were 0.5 eV off for Schottky and Frenkel pairs, nearly all in halides, and a like calculation of neutral oxygen vacancies was 0.8 eV off."}, "notes": ["Charges from +1 to −1 were calculated, in a supercell of 48 atoms whose images lie 10.7 Å apart. There, at one mean-value k-point, away from Γ, VASP relaxed twelve defect structures with PBEsol, and then, with r²SCAN+rVV10, the best at each charge that the defect held. A relaxation stops, often at its first step in the second functional, once it is predicted to gain under 4 meV more in the first or 8 meV in the second, and that gain is counted. One that runs out of steps may have up to 50 meV left. The size correction (after Kumagai and Oba) uses a static permittivity of 10.5 to 11.2 by axis, from our DFT code's perturbation theory with r²SCAN. That functional gives this crystal a direct gap of only 0.53 eV, so the permittivity is a rough one, from a coarse k-mesh that avoids the points of high symmetry.", "H₂ is taken as no richer than at 1000 K and 1 bar, and all else is at 0 K.", "Only its likeliest places were calculated, so a lower one may have been missed. Only the nearest neighbours are listed, so longer bonds may be left out.", "The remaining notes are on the crystal's structure and ground state.", "r²SCAN+rVV10 puts Cu's and Ag's filled d levels too high, so such a compound's gap is typically 0.6 to 1.1 eV too narrow, and can close.", "With spin–orbit coupling a gap in r²SCAN+rVV10 is usually too narrow, so it needn't be nearer the real one than the gap without."], "values": {"host_band_gap_eV": 0.98, "stable_charges": [1, -1], "transition_levels": [{"charges": "+1/-1", "above_valence_band_eV": 0.49, "below_conduction_band_eV": 0.48}], "formation_energy_with_fermi_level_at_valence_band_top_eV": {"+1": 1.31, "-1": 2.3}, "formation_energy_with_fermi_level_in_mid_gap_eV": 1.8, "growth_for_these_energies": {"favours_the_defect": "most", "chemical_potentials_from_elements_at_0_K_eV": {"H": -0.71}, "in_equilibrium_with": ["H₂ gas at 1000 K and 1 bar"]}}, "structure": {"cell": {"a": 14.475, "b": 4.325, "c": 6.264, "beta": 115.54}, "sites": [["Ag", "2a", 0, 0, 0], ["Zn", "2a", 0.3327, 0, 0.3272], ["Ga", "2a", 0.6645, 0, 0.6748], ["Te", "2a", 0.1719, 0, 0.4286], ["Te", "2a", 0.4971, 0, 0.7254], ["Te", "2a", 0.8269, 0, 0.0819]], "relaxed_in": "r²SCAN+rVV10", "starting_structure": "a calculated one, made by putting other elements into a structure from the Materials Project or the Crystallography Open Database and relaxing it with the learned potential PET-OMat"}, "ground_state": {"method": "r²SCAN+rVV10", "program": "our DFT code", "energy_above_hull_meV_per_atom": 17, "magnetic_order": "none"}, "notes_on_the_results": {"notes": ["Aligned by the mean electrostatic potential, HSE06's valence-band top lies 0.27 eV below r²SCAN+rVV10's, and its conduction-band bottom 0.22 eV above r²SCAN+rVV10's, whose gap is 0.49 eV with the supercell's settings. These values leave out spin–orbit coupling, which narrows the ground state's gap by 0.11 eV. Unless it is said below, a deep level stays put while those edges move, so its depth changes by that edge's shift.", "The level (+1/−1) takes more than one electron at once (negative U), and there the charge 0 lies 0.46 eV higher by a hydrogen-like estimate.", "At a charge of +1, it has 1 Te at 1.76 Å and 1 Ag at 1.96 Å. At a charge of −1, it has 2 Ga at 1.73 Å, and 2 Ga atoms have moved 0.7 Å towards it."]}, "run_times": {"this_property": ["Our DFT code, r²SCAN single point, 2 runs (6 atoms): 7 s (48 k-points) and 25 s (192 k-points) on 4 vCPUs (Intel Xeon).", "Our DFT code, r²SCAN single point with band energies, 3 runs (6 atoms, 135 k-points): from 12 s (bands at 4 k-points) to 43 s (bands at 204 k-points) on 4 vCPUs (Intel Xeon 6975P-C), summing to 71 s.", "Our DFT code, HSE06 single point with band energies (6 atoms, 100 k-points, bands at 3 k-points): 87 s on 16 vCPUs (AMD EPYC).", "Our DFT code, HSE06 single point (6 atoms, 100 k-points): 37 s on 16 vCPUs (AMD EPYC 9R45).", "Our DFT code, r²SCAN DFPT permittivity and Born charges with their ground state (6 atoms, 48 k-points): 2.8 min on 4 vCPUs (AMD EPYC 9R45).", "Our DFT code, r²SCAN DFPT Γ-point phonons with their ground state (6 atoms, 48 k-points): 9.1 min on 4 vCPUs (AMD EPYC 9R45).", "pydefect, finite-size charge corrections, 13 runs: 2 to 3 s each on 4 vCPUs (AMD EPYC), summing to 33 s.", "Its runs, timed or not, include those on the perfect crystal, and any on an element, but not those behind its hull of competing phases."]}}